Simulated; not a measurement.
{"formula": "LaNi2B2", "space_group": "C2/c", "property": "Bader charges", "method": {"name": "r²SCAN, with Bader's analysis of the density", "program": "our DFT code", "known_error": "In our tests on over 100 crystals, our DFT code's and VASP's mean charges of an element differed by 0.01 e in the median, and by about 0.3 e at most, in perchlorates, where our DFT code's match a calculation with all the electrons."}, "notes": ["A Bader charge is not an oxidation state: in a salt it's usually smaller, and in an alloy it also counts how the atoms share the space.", "Our own script averages the atoms' charges, and gives any maximum of the density on a bond between two like atoms of a non-metal or metalloid to those atoms.", "Electrons between the atoms, as in an electride, count as an atom's unless the density has a maximum there."], "structure": {"cell": {"a": 8.64, "b": 5.637, "c": 6.748, "beta": 127.02}, "sites": [["La", "4e", 0, 0.1261, 0.25], ["Ni", "8f", 0.1195, 0.405, 0.6968], ["B", "8f", 0.1759, 0.3258, 0.0294]], "relaxed_in": "r²SCAN", "starting_structure": "a calculated one, made by putting other elements into a structure from the Materials Project or the Crystallography Open Database and relaxing it with the learned potential PET-OMat"}, "values": {"mean_charges_e": {"La": 1.52, "Ni": -0.23, "B": -0.53}, "mean_basin_volumes_Å3": {"La": 19.8, "Ni": 12.9, "B": 10.0}}, "ground_state": {"method": "r²SCAN", "program": "our DFT code", "energy_above_hull_meV_per_atom": 21, "magnetic_order": "none"}, "run_times": {"this_property": ["Our DFT code, r²SCAN single point with Bader charges (10 atoms, 700 k-points): 16 s on 16 vCPUs (AMD EPYC)."]}}